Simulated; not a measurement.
{"formula": "NiCr2Te6", "space_group": "P-31m", "property": "one free layer's structure and bands, and the energy to peel it off the crystal", "method": {"name": "r²SCAN+rVV10", "program": "dft", "known_error": "Layers with moments or a Hubbard U are all but untested against measurement, and in our tests of r²SCAN+rVV10 on others its exfoliation energies lay within the wide scatter of measurements for three crystals and 35% under the one measurement for a fourth, and of gapless layers only graphene has been compared, whose work function it put 0.3 eV too low."}, "notes": ["Energies are for each Å² that the layer has in the crystal.", "The layer's values leave out spin–orbit coupling.", "The free layer keeps the order of spins that it has within the crystal, though the crystal as a whole is antiferromagnetic, and no other was tried.", "r²SCAN can give a metal moments that the real one lacks, so the layer's may be false, and so may the bands that it has with them.", "The shortest contact between the crystal's layers is Te–Te.", "The layer was relaxed with about 14 Å of vacuum between its images, keeping its symmetry, and wasn't tested for distortions or unstable vibrations. Its cell is converged to about 0.3% by its stress, with any steps made between relaxations in fixed cells.", "The space group and the ground state are the bulk crystal's, as are the sizes of the errors in the later notes, though their warnings about the method hold for the layer too.", "The remaining notes are on the crystal's structure and ground state.", "r²SCAN+rVV10 can give a metal moments that are too large, or that the real one lacks, and can choose the wrong order."], "caution": "Some of these results are doubtful; see the notes after them.", "values": {"exfoliation_energy_meV_per_Å2": 22.9, "exfoliation_energy_meV_per_atom": 100, "exfoliation_energy_without_relaxing_the_layer_meV_per_Å2": 33.3, "exfoliation_energy_from_a_better_stacking_meV_per_Å2": 24.6, "layer_band_gap_eV": 0.0, "layer_states_at_fermi_level_per_eV_per_atom": 0.25, "layer_work_function_eV": 5.26, "layer_magnetic_order": "ferromagnetic", "layer_net_moment_μB_per_formula_unit": 5.32, "layer_thickness_between_outermost_nuclei_Å": 3.21, "layer_strain_when_freed_percent": -5.6, "layer_spacing_in_the_crystal_Å": 5.84, "shortest_contact_between_layers_Å": 3.69}, "structure": {"free_layer": {"layer_group_in_its_standard_setting": "p-31m", "cell": {"a": 6.352, "b": 6.352, "gamma": 120.0}, "columns": ["element", "x", "y", "height_Å", "moment_within_its_sphere_μB"], "atoms": [["Ni", 0.0, 0.0, 0.0, 0.07], ["Cr", 0.3333, 0.6667, 0.0, 2.93], ["Cr", 0.6667, 0.3333, 0.0, 2.93], ["Te", 0.0, 0.6801, -1.607, -0.1], ["Te", 0.3199, 0.3199, -1.607, -0.1], ["Te", 0.6801, 0.0, -1.607, -0.1], ["Te", 0.0, 0.3199, 1.607, -0.1], ["Te", 0.3199, 0.0, 1.607, -0.1], ["Te", 0.6801, 0.6801, 1.607, -0.1]], "relaxed_in": "r²SCAN+rVV10"}, "bulk_crystal": {"cell": {"a": 6.731, "c": 5.836}, "sites": [["Ni", "1a", 0, 0, 0], ["Cr", "2c", "1/3", "2/3", 0], ["Te", "6k", 0.3222, 0, 0.2447]], "relaxed_in": "r²SCAN+rVV10", "starting_structure": "a calculated one from the Alexandria database"}}, "ground_state": {"method": "r²SCAN+rVV10", "program": "dft", "energy_above_hull_meV_per_atom": 39, "magnetic_order": "antiferromagnetic"}, "notes_on_the_results": {"notes": ["By an estimate from runs of rigid layers, the crystal would gain 1.7 meV/Å² by sliding its layers to another stacking.", "The layer's energy falls unusually far as it relaxes. That may mean that its electrons have settled in another state than the crystal's, and then its values are false."]}, "run_times": {"this_property": ["r²SCAN+rVV10 single point, 9 runs (spin-polarised): from 12 s (9 atoms, 81 k-points, cell with vacuum) to 3.9 min (18 atoms, 486 k-points) on 16 vCPUs (AMD EPYC), summing to 18 min.", "r²SCAN+rVV10 relaxation in a fixed cell, 6 runs (9 atoms, 81 k-points, spin-polarised, cell with vacuum): from 10 s to 16 s (both of those: 4 steps) on 16 vCPUs (AMD EPYC), summing to 83 s.", "r²SCAN+rVV10 single point with band energies (9 atoms, 81 k-points, bands at 68 k-points, spin-polarised, cell with vacuum): 36 s on 16 vCPUs (AMD EPYC).", "Together these used 5.2 vCPU-hours."]}}